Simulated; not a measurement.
{"formula": "K2OsO2Br4", "space_group": "I4/mmm", "property": "Mössbauer parameters", "of": {"nucleus": "189Os"}, "method": {"name": "r²SCAN+rVV10", "program": "dft", "known_error": "These runs use's own PAW data, which differ from the ground state's."}, "notes": ["The parameters are for atoms at rest. Velocities are for the γ ray of 36.2 keV. The coupling is eQVzz, for the ground level's tabulated quadrupole moment Q of +860 mb (Stone, IAEA, INDC(NDS)-0833, 2021).", "The isomer shift is against a source of ¹⁸⁹Ir, from the density at the nucleus by a straight line that is fitted to the measured shifts of 5 sites. So few sites, none of them in an alloy, make the known error itself unsure, and three of them are complex ions, which we calculated in salts of our own choice. We haven't compared this nucleus's calculated couplings with measured ones.", "Spin–orbit coupling is left out, which can move the gradients at and beside Os. In our tests it moved some heavy elements' by next to nothing, and Bi's in Bi₂Se₃ by over half.", "The remaining notes are on the crystal's structure and ground state.", "The gap in r²SCAN+rVV10 is typically 20 to 30% too narrow, by our tests."], "structure": {"cell": {"a": 7.365, "c": 8.572}, "sites": [["K", "4d", 0, 0.5, 0.25], ["Os", "2a", 0, 0, 0], ["O", "4e", 0, 0, 0.2022], ["Br", "8h", 0.2455, 0.2455, 0]], "relaxed_in": "r²SCAN+rVV10", "starting_structure": "a calculated one, made by putting other elements into a structure from the Materials Project or the Crystallography Open Database and relaxing it with the learned potential PET-OMat"}, "values": {"sites": {"Os": {"isomer_shift_mm_per_s": -0.45, "quadrupole_coupling_mm_per_s": -54.31, "Vzz_1e21_V_per_m2": -76.3, "asymmetry": 0, "Vzz_axis": "along c (towards a neighbouring O)"}}}, "ground_state": {"method": "r²SCAN+rVV10", "program": "dft", "energy_above_hull_meV_per_atom": 35, "magnetic_order": "none"}, "notes_on_the_results": {"notes": ["By Löwdin's projections in the DFT code, Os's d orbitals hold 6.06 electrons, and dxy + dx²−y² − (dxz + dyz)/2 − dz² is +1.04, with z along the axis of Vzz. These counts move charge from anions to cations, so they compare only between sites with like neighbours, and to about 0.03 electron. A positive imbalance makes Vzz more positive, but uneven p orbitals, which aren't counted, often outweigh it."]}, "run_times": {"this_property": ["r²SCAN+rVV10 single point with electric field gradients (9 atoms, 192 k-points): 16 s on 4 vCPUs (Intel Xeon).", "r²SCAN+rVV10 single point (9 atoms, 192 k-points): 11 s on 4 vCPUs (AMD EPYC).", "Together these used 1.8 vCPU-minutes."]}}